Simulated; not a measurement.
{"formula": "CrHCl4", "space_group": "C2/c", "property": "relaxed structure and formation energy", "method": {"name": "r²SCAN+U+rVV10 (U = 1 eV on Cr)", "program": "dft", "known_error": "On oxides and halides with a U in our tests, it missed measured formation enthalpies by 0.03 eV per atom and volumes by 2% on average. Its competing phases and elements may have used any of our builds. Put on one zero, their energies agreed within 0.13 meV per atom in nine of ten, but about one magnetic run in fifty ended in another state."}, "notes": ["A learned potential took the relaxation's first steps, and DFT finished it. No distortion of lower symmetry was looked for, except any that an order of spins or orbitals brings, so the crystal may be unstable against one.", "The hull is built from a list of measured and predicted phases of these elements, in the same method. Most of those were relaxed by a learned potential and then loosely by DFT, which in a few left the potential's cell as it was.", "The energies of the metals with a U, and of O₂, F₂ and Cl₂, each have a shift that is fitted to measured formation enthalpies.", "A label such as Cl1 counts that element's sites, in the structure's order.", "The formation energy is relative to Cr's fitted energy, H₂ molecules and Cl₂'s fitted energy.", "Our list of phases has no other structure of this formula, so none was compared.", "Its gap is called direct or indirect in the zone of the magnetic cell, which is twice as large as the crystal's primitive cell and folds its bands.", "In our tests on five chlorides and bromides, the gap in r²SCAN with a U was up to 1.5 eV too narrow.", "r²SCAN+U+rVV10 can choose the wrong magnetic order, or give one to a crystal that really has none."], "caution": "Some of these results are doubtful; see the notes after them.", "structure": {"cell": {"a": 5.575, "b": 16.614, "c": 6.023, "beta": 94.2}, "sites": [["Cr", "4e", 0, 0.0514, 0.25], ["H", "4e", 0, 0.6461, 0.25], ["Cl", "8f", 0.2322, 0.0492, 0.5901], ["Cl", "8f", 0.2502, 0.1525, 0.1174]], "relaxed_in": "r²SCAN+U+rVV10 (U = 1 eV on Cr)", "before_relaxation": {"source": "a calculated one from the Alexandria database", "space_group": "C2/c", "cell": {"a": 5.732, "b": 17.136, "c": 6.108, "beta": 95.42}, "sites": [["Cr", "4e", 0, 0.0503, 0.25], ["H", "4e", 0, 0.642, 0.25], ["Cl", "8f", 0.2238, 0.0473, 0.5926], ["Cl", "8f", 0.2475, 0.1493, 0.1289]]}}, "values": {"formation_energy_eV_per_atom": -1.084, "energy_above_hull_meV_per_atom": 60, "band_gap_eV": 2.87, "gap_is_direct": false, "least_direct_gap_eV": 2.89, "density_g_per_cm3": 2.33, "volume_Å3_per_atom": 23.18, "magnetic_order": "antiferromagnetic", "kind_of_order_is_decided_in_this_method": false, "net_moment_μB_per_formula_unit": 0.0, "dimensions_of_bonding": 2, "is_polar": false, "nearest_neighbours_Å": {"H–Cl": 1.56, "Cr–Cl": 2.34}, "neighbours": {"Cr": "6 Cl (2 at 2.34 and 4 at 2.36 Å) [CrCl₆ octahedron, angles 85 to 94°]", "H": "2 Cl at 1.56 Å (172° apart)", "Cl1": "2 Cr at 2.34 and 2.36 Å (95° apart)", "Cl2": "1 H at 1.56 Å and 1 Cr at 2.36 Å"}, "shortest_distances_of_other_pairs_Å": {"Cr–Cr": 3.46}, "lowest_mixture_of_other_formulas": [{"formula": "CrCl3", "space_group": "R-3", "share_of_atoms": 0.667, "formation_energy_eV_per_atom": -1.428, "structure_is_from": "the Materials Project"}, {"formula": "HCl", "space_group": "Cmc2_1", "share_of_atoms": 0.333, "formation_energy_eV_per_atom": -0.576, "structure_is_from": "the Materials Project"}], "energy_above_that_mixture_meV_per_atom": 60}, "notes_on_the_results": {"notes": ["Through its 6 Cl, Cr shares edges with 2 Cr.", "The strongest bonds, judged by their lengths, form layers, and the shortest contact between those is Cl–Cl at 3.53 Å.", "The magnetic order is undecided, since the lowest states are too close to rank with confidence.", "The gap depends on the order: in r²SCAN+U+rVV10 and on the same k-points, another state, with a net moment of 3.0 μB per formula unit, has a gap that is 0.21 eV narrower.", "Occupations of the d shells' natural orbitals, out of 1 for each spin, with U = 1 eV on Cr: Cr, majority 0.99, 0.98 × 2, 0.38 × 2 and minority 0.26, 0.25, 0.09, 0.08, 0.07."]}, "run_times": {"relaxation_and_ground_state": ["The learned potential PET-OMat, first guess at the structure, which DFT may not use (12 atoms): 10 s on 4 vCPUs (AMD EPYC).", "r²SCAN+U+rVV10 single point, 6 runs (12 atoms): from 10 s (24 k-points, light settings) to 22 s (48 k-points, spin-polarised, light settings) on 4 vCPUs (Intel Xeon), summing to 96 s.", "r²SCAN+U+rVV10 single point, 9 runs (spin-polarised, light settings): from 7 s (24 atoms, 12 k-points) to 15 s (48 atoms, 12 k-points) on 16 vCPUs (Intel Xeon), summing to 94 s.", "r²SCAN+U+rVV10 relaxation, 4 runs (spin-polarised): from 10 s (12 atoms, 36 k-points, 2 steps) to 33 s (24 atoms, 72 k-points, 2 steps) on 16 vCPUs (Intel Xeon), summing to 81 s.", "r²SCAN+U+rVV10 single point with band energies, 3 runs (24 atoms, 72 k-points, spin-polarised): from 34 s (bands at 15 k-points) to 71 s (bands at 110 k-points) on 16 vCPUs (Intel Xeon), summing to 2.4 min.", "Together these used 92 vCPU-minutes."]}}